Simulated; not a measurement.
{"series": "A molecule breaks one of a surface atom's bonds (the etchant: HF; the proton's relay: none; the atom's end groups: Cl₃; the atom's bonds to the solid: 1; the earlier steps: 2 × HCl; the kind of bond: one to the solid)", "what_changes": "the surface and its site", "about": "These values are gathered from the members' own records, and the series may have further members that aren't given here. A pair of members is compared in the methods that have both. The methods disagree on it if two put it in opposite orders, each by more than any stated margin, and it's otherwise too close to tell if one is within that margin. Signs are counted likewise. A percentage is null where the mean size is within the margin. Agreement between methods doesn't show that they're right.", "quantities": [{"quantity": "the barrier from the lowest earlier minimum on the surface to the saddle, in eV", "methods_and_checks": ["Plane-wave PAW DFT on slabs in VASP 6.6.1, with no zero-point terms. A learned potential proposed the structures, r²SCAN+rVV10 converged them, and any other method is a single point on those. Where 17 saddles from the same search were set against experiments, mostly for small molecules on silicon and metals, r²SCAN+rVV10's energy from the gas was off by 0.38 eV on average (70% of their mean size), and too low in 16. Against seven measured activation energies of eliminations from silanes, halodisilanes and germanes in the gas, r²SCAN+rVV10 with zero-point terms was off by 0.18 eV on average (8%), and missed our mark on the changes between like reactions (0.28 eV off, or about 100% of their mean size). On those molecules ωB97M-V (7%) and CCSD(T) (5%) met our marks. The highest step of one atom's removal didn't predict the measured activation energies of eight whole etches of Si and SiO₂, and missed our mark. Three of those, all by halogens or their atoms, had a stage for which no path to a stable product was found, and the other five were off by 0.8 eV on average (about 80%). These checks, and any counts of repeated searches, are from calculations in our DFT code, another code. The quickest 26 of 28 steps that were searched afresh in both codes had the same sort of outcome, though in one a search found only a part of the path. Their r²SCAN+rVV10 barriers and other energies differed by a mean 0.018 eV (under 2%), and by at most 0.05 eV but for two reaction energies (0.13 and 0.28 eV), whose searches probably found different products. The other 2 weren't compared. RPBE has no dispersion term, so can put a state that dispersion binds, as it does a large adsorbed molecule, far too high. The methods' agreement is therefore also counted without it. A value “on a cluster” is a hybrid's on the slab, corrected to the named method on a cluster that is cut from it, and so isn't independent of that hybrid's."], "members": [{"member": "amorphous SiO₂ with 4.1 OH per nm²; site 1; (*O)SiCl₃; bond to *O (a back bond)", "note": "Its own record lists a doubt.", "r²SCAN+rVV10": 1.35, "CCSD(T) on a cluster": 1.62, "HSE06-D3(BJ)": 1.49, "rev-vdW-DF2": 1.32, "RPBE": 1.61, "ωB97M-V on a cluster": 1.5}, {"member": "α-cristobalite SiO₂(101) with 4.9 Cl per nm²; site 1; (*O)SiCl₃; bond to *O (a back bond)", "r²SCAN+rVV10": 0.91, "CCSD(T) on a cluster": 0.99, "HSE06-D3(BJ)": 0.88, "rev-vdW-DF2": 0.84, "RPBE": 0.91, "ωB97M-V on a cluster": 0.91}, {"member": "α-cristobalite SiO₂(101) with 4.9 single silanols per nm²; site 1; (*O)SiCl₃; bond to *O (a back bond)", "r²SCAN+rVV10": 1.61, "CCSD(T) on a cluster": 1.84, "HSE06-D3(BJ)": 1.71, "rev-vdW-DF2": 1.56, "RPBE": 1.64, "ωB97M-V on a cluster": 1.72}, {"member": "β-Si₃N₄(0001) with 6.0 Cl and 6.0 NH per nm²; site 1; (*N)SiCl₃; bond to *N (a back bond)", "note": "Its own record lists a doubt. Its layer is crowded, and the value includes that strain or its relief.", "r²SCAN+rVV10": 0.78, "CCSD(T) on a cluster": 1.0, "HSE06-D3(BJ)": 0.9, "rev-vdW-DF2": 0.7, "RPBE": 0.82, "ωB97M-V on a cluster": 0.93}], "agreement": {"margin": 0.03, "all methods but CCSD(T) on a cluster and RPBE and ωB97M-V on a cluster": {"on_each_member's_sign": {"agree": 4, "disagree": 0}, "on_each_pair's_order": {"agree": 5, "disagree": 0, "too_close_to_tell": 1}}, "all methods": {"on_each_member's_sign": {"agree": 4, "disagree": 0}, "on_each_pair's_order": {"agree": 4, "disagree": 0, "too_close_to_tell": 2}}, "HSE06-D3(BJ) against r²SCAN+rVV10": {"on_each_member's_sign": {"agree": 4, "disagree": 0}, "on_each_pair's_order": {"agree": 5, "disagree": 0, "too_close_to_tell": 1}, "mean_difference": 0.0825, "mean_absolute_difference_as_percent_of_the_mean_size": 8.4, "mean_absolute_difference_in_changes_between_members_as_percent_of_their_mean_size": 18.1}, "rev-vdW-DF2 against r²SCAN+rVV10": {"on_each_member's_sign": {"agree": 4, "disagree": 0}, "on_each_pair's_order": {"agree": 6, "disagree": 0}, "mean_difference": -0.0575, "mean_absolute_difference_as_percent_of_the_mean_size": 4.9, "mean_absolute_difference_in_changes_between_members_as_percent_of_their_mean_size": 5.8}, "CCSD(T) on a cluster against r²SCAN+rVV10": {"on_each_member's_sign": {"agree": 4, "disagree": 0}, "on_each_pair's_order": {"agree": 5, "disagree": 0, "too_close_to_tell": 1}, "mean_difference": 0.2, "mean_absolute_difference_as_percent_of_the_mean_size": 17.2, "mean_absolute_difference_in_changes_between_members_as_percent_of_their_mean_size": 19.8}, "RPBE against r²SCAN+rVV10": {"on_each_member's_sign": {"agree": 4, "disagree": 0}, "on_each_pair's_order": {"agree": 5, "disagree": 0, "too_close_to_tell": 1}, "mean_difference": 0.0825, "mean_absolute_difference_as_percent_of_the_mean_size": 7.1, "mean_absolute_difference_in_changes_between_members_as_percent_of_their_mean_size": 27.0}, "ωB97M-V on a cluster against r²SCAN+rVV10": {"on_each_member's_sign": {"agree": 4, "disagree": 0}, "on_each_pair's_order": {"agree": 5, "disagree": 0, "too_close_to_tell": 1}, "mean_difference": 0.102, "mean_absolute_difference_as_percent_of_the_mean_size": 8.8, "mean_absolute_difference_in_changes_between_members_as_percent_of_their_mean_size": 16.7}}}, {"quantity": "the largest rise on the whole way from the reactants to the products, any desorption included, in eV", "methods_and_checks": ["Plane-wave PAW DFT on slabs in VASP 6.6.1, with no zero-point terms. A learned potential proposed the structures, r²SCAN+rVV10 converged them, and any other method is a single point on those. Where 17 saddles from the same search were set against experiments, mostly for small molecules on silicon and metals, r²SCAN+rVV10's energy from the gas was off by 0.38 eV on average (70% of their mean size), and too low in 16. Against seven measured activation energies of eliminations from silanes, halodisilanes and germanes in the gas, r²SCAN+rVV10 with zero-point terms was off by 0.18 eV on average (8%), and missed our mark on the changes between like reactions (0.28 eV off, or about 100% of their mean size). On those molecules ωB97M-V (7%) and CCSD(T) (5%) met our marks. The highest step of one atom's removal didn't predict the measured activation energies of eight whole etches of Si and SiO₂, and missed our mark. Three of those, all by halogens or their atoms, had a stage for which no path to a stable product was found, and the other five were off by 0.8 eV on average (about 80%). These checks, and any counts of repeated searches, are from calculations in our DFT code, another code. The quickest 26 of 28 steps that were searched afresh in both codes had the same sort of outcome, though in one a search found only a part of the path. Their r²SCAN+rVV10 barriers and other energies differed by a mean 0.018 eV (under 2%), and by at most 0.05 eV but for two reaction energies (0.13 and 0.28 eV), whose searches probably found different products. The other 2 weren't compared. RPBE has no dispersion term, so can put a state that dispersion binds, as it does a large adsorbed molecule, far too high. The methods' agreement is therefore also counted without it. A value “on a cluster” is a hybrid's on the slab, corrected to the named method on a cluster that is cut from it, and so isn't independent of that hybrid's."], "members": [{"member": "amorphous SiO₂ with 4.1 OH per nm²; site 1; (*O)SiCl₃; bond to *O (a back bond)", "note": "Its own record lists a doubt.", "r²SCAN+rVV10": 1.35, "CCSD(T) on a cluster": 1.62, "HSE06-D3(BJ)": 1.49, "rev-vdW-DF2": 1.32, "RPBE": 1.61, "ωB97M-V on a cluster": 1.5}, {"member": "α-cristobalite SiO₂(101) with 4.9 Cl per nm²; site 1; (*O)SiCl₃; bond to *O (a back bond)", "r²SCAN+rVV10": 0.91, "CCSD(T) on a cluster": 0.99, "HSE06-D3(BJ)": 0.88, "rev-vdW-DF2": 0.84, "RPBE": 1.15, "ωB97M-V on a cluster": 0.91}, {"member": "α-cristobalite SiO₂(101) with 4.9 single silanols per nm²; site 1; (*O)SiCl₃; bond to *O (a back bond)", "r²SCAN+rVV10": 1.61, "CCSD(T) on a cluster": 1.84, "HSE06-D3(BJ)": 1.71, "rev-vdW-DF2": 1.56, "RPBE": 1.64, "ωB97M-V on a cluster": 1.72}, {"member": "β-Si₃N₄(0001) with 6.0 Cl and 6.0 NH per nm²; site 1; (*N)SiCl₃; bond to *N (a back bond)", "note": "Its own record lists a doubt. Its layer is crowded, and the value includes that strain or its relief.", "r²SCAN+rVV10": 0.78, "CCSD(T) on a cluster": 1.0, "HSE06-D3(BJ)": 0.9, "rev-vdW-DF2": 0.7, "RPBE": 0.98, "ωB97M-V on a cluster": 0.93}], "agreement": {"margin": 0.03, "all methods but CCSD(T) on a cluster and RPBE and ωB97M-V on a cluster": {"on_each_member's_sign": {"agree": 4, "disagree": 0}, "on_each_pair's_order": {"agree": 5, "disagree": 0, "too_close_to_tell": 1}}, "all methods": {"on_each_member's_sign": {"agree": 4, "disagree": 0}, "on_each_pair's_order": {"agree": 4, "disagree": 0, "too_close_to_tell": 2}}, "HSE06-D3(BJ) against r²SCAN+rVV10": {"on_each_member's_sign": {"agree": 4, "disagree": 0}, "on_each_pair's_order": {"agree": 5, "disagree": 0, "too_close_to_tell": 1}, "mean_difference": 0.0825, "mean_absolute_difference_as_percent_of_the_mean_size": 8.4, "mean_absolute_difference_in_changes_between_members_as_percent_of_their_mean_size": 18.1}, "rev-vdW-DF2 against r²SCAN+rVV10": {"on_each_member's_sign": {"agree": 4, "disagree": 0}, "on_each_pair's_order": {"agree": 6, "disagree": 0}, "mean_difference": -0.0575, "mean_absolute_difference_as_percent_of_the_mean_size": 4.9, "mean_absolute_difference_in_changes_between_members_as_percent_of_their_mean_size": 5.8}, "CCSD(T) on a cluster against r²SCAN+rVV10": {"on_each_member's_sign": {"agree": 4, "disagree": 0}, "on_each_pair's_order": {"agree": 5, "disagree": 0, "too_close_to_tell": 1}, "mean_difference": 0.2, "mean_absolute_difference_as_percent_of_the_mean_size": 17.2, "mean_absolute_difference_in_changes_between_members_as_percent_of_their_mean_size": 19.8}, "RPBE against r²SCAN+rVV10": {"on_each_member's_sign": {"agree": 4, "disagree": 0}, "on_each_pair's_order": {"agree": 5, "disagree": 0, "too_close_to_tell": 1}, "mean_difference": 0.182, "mean_absolute_difference_as_percent_of_the_mean_size": 15.7, "mean_absolute_difference_in_changes_between_members_as_percent_of_their_mean_size": 24.9}, "ωB97M-V on a cluster against r²SCAN+rVV10": {"on_each_member's_sign": {"agree": 4, "disagree": 0}, "on_each_pair's_order": {"agree": 5, "disagree": 0, "too_close_to_tell": 1}, "mean_difference": 0.102, "mean_absolute_difference_as_percent_of_the_mean_size": 8.8, "mean_absolute_difference_in_changes_between_members_as_percent_of_their_mean_size": 16.7}}}, {"quantity": "the saddle's energy from the gas, in eV", "methods_and_checks": ["Plane-wave PAW DFT on slabs in VASP 6.6.1, with no zero-point terms. A learned potential proposed the structures, r²SCAN+rVV10 converged them, and any other method is a single point on those. Where 17 saddles from the same search were set against experiments, mostly for small molecules on silicon and metals, r²SCAN+rVV10's energy from the gas was off by 0.38 eV on average (70% of their mean size), and too low in 16. Against seven measured activation energies of eliminations from silanes, halodisilanes and germanes in the gas, r²SCAN+rVV10 with zero-point terms was off by 0.18 eV on average (8%), and missed our mark on the changes between like reactions (0.28 eV off, or about 100% of their mean size). On those molecules ωB97M-V (7%) and CCSD(T) (5%) met our marks. The highest step of one atom's removal didn't predict the measured activation energies of eight whole etches of Si and SiO₂, and missed our mark. Three of those, all by halogens or their atoms, had a stage for which no path to a stable product was found, and the other five were off by 0.8 eV on average (about 80%). These checks, and any counts of repeated searches, are from calculations in our DFT code, another code. The quickest 26 of 28 steps that were searched afresh in both codes had the same sort of outcome, though in one a search found only a part of the path. Their r²SCAN+rVV10 barriers and other energies differed by a mean 0.018 eV (under 2%), and by at most 0.05 eV but for two reaction energies (0.13 and 0.28 eV), whose searches probably found different products. The other 2 weren't compared. RPBE has no dispersion term, so can put a state that dispersion binds, as it does a large adsorbed molecule, far too high. The methods' agreement is therefore also counted without it. A value “on a cluster” is a hybrid's on the slab, corrected to the named method on a cluster that is cut from it, and so isn't independent of that hybrid's."], "members": [{"member": "amorphous SiO₂ with 4.1 OH per nm²; site 1; (*O)SiCl₃; bond to *O (a back bond)", "note": "Its own record lists a doubt.", "r²SCAN+rVV10": 0.7, "CCSD(T) on a cluster": 1.02, "HSE06-D3(BJ)": 0.89, "rev-vdW-DF2": 0.73, "RPBE": 1.31, "ωB97M-V on a cluster": 0.89}, {"member": "α-cristobalite SiO₂(101) with 4.9 Cl per nm²; site 1; (*O)SiCl₃; bond to *O (a back bond)", "r²SCAN+rVV10": 0.54, "CCSD(T) on a cluster": 0.78, "HSE06-D3(BJ)": 0.65, "rev-vdW-DF2": 0.58, "RPBE": 1.15, "ωB97M-V on a cluster": 0.66}, {"member": "α-cristobalite SiO₂(101) with 4.9 single silanols per nm²; site 1; (*O)SiCl₃; bond to *O (a back bond)", "r²SCAN+rVV10": 0.9, "CCSD(T) on a cluster": 1.26, "HSE06-D3(BJ)": 1.11, "rev-vdW-DF2": 0.92, "RPBE": 1.43, "ωB97M-V on a cluster": 1.11}, {"member": "β-Si₃N₄(0001) with 6.0 Cl and 6.0 NH per nm²; site 1; (*N)SiCl₃; bond to *N (a back bond)", "note": "Its own record lists a doubt. Its layer is crowded, and the value includes that strain or its relief.", "r²SCAN+rVV10": 0.46, "CCSD(T) on a cluster": 0.82, "HSE06-D3(BJ)": 0.69, "rev-vdW-DF2": 0.45, "RPBE": 0.98, "ωB97M-V on a cluster": 0.72}], "agreement": {"margin": 0.03, "all methods but CCSD(T) on a cluster and RPBE and ωB97M-V on a cluster": {"on_each_member's_sign": {"agree": 4, "disagree": 0}, "on_each_pair's_order": {"agree": 5, "disagree": 1}}, "all methods": {"on_each_member's_sign": {"agree": 4, "disagree": 0}, "on_each_pair's_order": {"agree": 5, "disagree": 1}}, "HSE06-D3(BJ) against r²SCAN+rVV10": {"on_each_member's_sign": {"agree": 4, "disagree": 0}, "on_each_pair's_order": {"agree": 5, "disagree": 1}, "mean_difference": 0.185, "mean_absolute_difference_as_percent_of_the_mean_size": 28.5, "mean_absolute_difference_in_changes_between_members_as_percent_of_their_mean_size": 25.7}, "rev-vdW-DF2 against r²SCAN+rVV10": {"on_each_member's_sign": {"agree": 4, "disagree": 0}, "on_each_pair's_order": {"agree": 6, "disagree": 0}, "mean_difference": 0.02, "mean_absolute_difference_as_percent_of_the_mean_size": 3.8, "mean_absolute_difference_in_changes_between_members_as_percent_of_their_mean_size": 10.8}, "CCSD(T) on a cluster against r²SCAN+rVV10": {"on_each_member's_sign": {"agree": 4, "disagree": 0}, "on_each_pair's_order": {"agree": 5, "disagree": 1}, "mean_difference": 0.32, "mean_absolute_difference_as_percent_of_the_mean_size": 49.2, "mean_absolute_difference_in_changes_between_members_as_percent_of_their_mean_size": 27.0}, "RPBE against r²SCAN+rVV10": {"on_each_member's_sign": {"agree": 4, "disagree": 0}, "on_each_pair's_order": {"agree": 6, "disagree": 0}, "mean_difference": 0.568, "mean_absolute_difference_as_percent_of_the_mean_size": 87.3, "mean_absolute_difference_in_changes_between_members_as_percent_of_their_mean_size": 23.6}, "ωB97M-V on a cluster against r²SCAN+rVV10": {"on_each_member's_sign": {"agree": 4, "disagree": 0}, "on_each_pair's_order": {"agree": 5, "disagree": 1}, "mean_difference": 0.195, "mean_absolute_difference_as_percent_of_the_mean_size": 30.0, "mean_absolute_difference_in_changes_between_members_as_percent_of_their_mean_size": 29.7}}}, {"quantity": "the adsorption energy, in eV", "methods_and_checks": ["Plane-wave PAW DFT on slabs in VASP 6.6.1, with no zero-point terms. A learned potential proposed the structures, r²SCAN+rVV10 converged them, and any other method is a single point on those. Where 17 saddles from the same search were set against experiments, mostly for small molecules on silicon and metals, r²SCAN+rVV10's energy from the gas was off by 0.38 eV on average (70% of their mean size), and too low in 16. Against seven measured activation energies of eliminations from silanes, halodisilanes and germanes in the gas, r²SCAN+rVV10 with zero-point terms was off by 0.18 eV on average (8%), and missed our mark on the changes between like reactions (0.28 eV off, or about 100% of their mean size). On those molecules ωB97M-V (7%) and CCSD(T) (5%) met our marks. The highest step of one atom's removal didn't predict the measured activation energies of eight whole etches of Si and SiO₂, and missed our mark. Three of those, all by halogens or their atoms, had a stage for which no path to a stable product was found, and the other five were off by 0.8 eV on average (about 80%). These checks, and any counts of repeated searches, are from calculations in our DFT code, another code. The quickest 26 of 28 steps that were searched afresh in both codes had the same sort of outcome, though in one a search found only a part of the path. Their r²SCAN+rVV10 barriers and other energies differed by a mean 0.018 eV (under 2%), and by at most 0.05 eV but for two reaction energies (0.13 and 0.28 eV), whose searches probably found different products. The other 2 weren't compared. RPBE has no dispersion term, so can put a state that dispersion binds, as it does a large adsorbed molecule, far too high. The methods' agreement is therefore also counted without it. A value “on a cluster” is a hybrid's on the slab, corrected to the named method on a cluster that is cut from it, and so isn't independent of that hybrid's."], "members": [{"member": "amorphous SiO₂ with 4.1 OH per nm²; site 1; (*O)SiCl₃; bond to *O (a back bond)", "note": "Its own record lists a doubt.", "r²SCAN+rVV10": -0.64, "CCSD(T) on a cluster": -0.6, "HSE06-D3(BJ)": -0.61, "rev-vdW-DF2": -0.59, "RPBE": -0.3, "ωB97M-V on a cluster": -0.61}, {"member": "α-cristobalite SiO₂(101) with 4.9 Cl per nm²; site 1; (*O)SiCl₃; bond to *O (a back bond)", "r²SCAN+rVV10": -0.37, "CCSD(T) on a cluster": -0.21, "HSE06-D3(BJ)": -0.23, "rev-vdW-DF2": -0.26, "RPBE": 0.25, "ωB97M-V on a cluster": -0.25}, {"member": "α-cristobalite SiO₂(101) with 4.9 single silanols per nm²; site 1; (*O)SiCl₃; bond to *O (a back bond)", "r²SCAN+rVV10": -0.7, "CCSD(T) on a cluster": -0.58, "HSE06-D3(BJ)": -0.59, "rev-vdW-DF2": -0.65, "RPBE": -0.21, "ωB97M-V on a cluster": -0.61}, {"member": "β-Si₃N₄(0001) with 6.0 Cl and 6.0 NH per nm²; site 1; (*N)SiCl₃; bond to *N (a back bond)", "note": "Its own record lists a doubt. Its layer is crowded, and the value includes that strain or its relief.", "r²SCAN+rVV10": -0.32, "CCSD(T) on a cluster": -0.18, "HSE06-D3(BJ)": -0.21, "rev-vdW-DF2": -0.24, "RPBE": 0.15, "ωB97M-V on a cluster": -0.21}], "agreement": {"margin": 0.03, "all methods but CCSD(T) on a cluster and RPBE and ωB97M-V on a cluster": {"on_each_member's_sign": {"agree": 4, "disagree": 0}, "on_each_pair's_order": {"agree": 4, "disagree": 0, "too_close_to_tell": 2}}, "all methods": {"on_each_member's_sign": {"agree": 2, "disagree": 2}, "on_each_pair's_order": {"agree": 4, "disagree": 2}}, "HSE06-D3(BJ) against r²SCAN+rVV10": {"on_each_member's_sign": {"agree": 4, "disagree": 0}, "on_each_pair's_order": {"agree": 4, "disagree": 0, "too_close_to_tell": 2}, "mean_difference": 0.0975, "mean_absolute_difference_as_percent_of_the_mean_size": 19.2, "mean_absolute_difference_in_changes_between_members_as_percent_of_their_mean_size": 23.4}, "rev-vdW-DF2 against r²SCAN+rVV10": {"on_each_member's_sign": {"agree": 4, "disagree": 0}, "on_each_pair's_order": {"agree": 5, "disagree": 0, "too_close_to_tell": 1}, "mean_difference": 0.0725, "mean_absolute_difference_as_percent_of_the_mean_size": 14.3, "mean_absolute_difference_in_changes_between_members_as_percent_of_their_mean_size": 14.9}, "CCSD(T) on a cluster against r²SCAN+rVV10": {"on_each_member's_sign": {"agree": 4, "disagree": 0}, "on_each_pair's_order": {"agree": 4, "disagree": 0, "too_close_to_tell": 2}, "mean_difference": 0.115, "mean_absolute_difference_as_percent_of_the_mean_size": 22.7, "mean_absolute_difference_in_changes_between_members_as_percent_of_their_mean_size": 27.0}, "RPBE against r²SCAN+rVV10": {"on_each_member's_sign": {"agree": 2, "disagree": 2}, "on_each_pair's_order": {"agree": 4, "disagree": 2}, "mean_difference": 0.48, "mean_absolute_difference_as_percent_of_the_mean_size": 94.6, "mean_absolute_difference_in_changes_between_members_as_percent_of_their_mean_size": 61.0}, "ωB97M-V on a cluster against r²SCAN+rVV10": {"on_each_member's_sign": {"agree": 4, "disagree": 0}, "on_each_pair's_order": {"agree": 5, "disagree": 0, "too_close_to_tell": 1}, "mean_difference": 0.0875, "mean_absolute_difference_as_percent_of_the_mean_size": 17.2, "mean_absolute_difference_in_changes_between_members_as_percent_of_their_mean_size": 20.6}}}, {"quantity": "the reaction energy, in eV", "methods_and_checks": ["Plane-wave PAW DFT on slabs in VASP 6.6.1, with no zero-point terms. A learned potential proposed the structures, r²SCAN+rVV10 converged them, and any other method is a single point on those. Where 17 saddles from the same search were set against experiments, mostly for small molecules on silicon and metals, r²SCAN+rVV10's energy from the gas was off by 0.38 eV on average (70% of their mean size), and too low in 16. Against seven measured activation energies of eliminations from silanes, halodisilanes and germanes in the gas, r²SCAN+rVV10 with zero-point terms was off by 0.18 eV on average (8%), and missed our mark on the changes between like reactions (0.28 eV off, or about 100% of their mean size). On those molecules ωB97M-V (7%) and CCSD(T) (5%) met our marks. The highest step of one atom's removal didn't predict the measured activation energies of eight whole etches of Si and SiO₂, and missed our mark. Three of those, all by halogens or their atoms, had a stage for which no path to a stable product was found, and the other five were off by 0.8 eV on average (about 80%). These checks, and any counts of repeated searches, are from calculations in our DFT code, another code. The quickest 26 of 28 steps that were searched afresh in both codes had the same sort of outcome, though in one a search found only a part of the path. Their r²SCAN+rVV10 barriers and other energies differed by a mean 0.018 eV (under 2%), and by at most 0.05 eV but for two reaction energies (0.13 and 0.28 eV), whose searches probably found different products. The other 2 weren't compared. RPBE has no dispersion term, so can put a state that dispersion binds, as it does a large adsorbed molecule, far too high. The methods' agreement is therefore also counted without it. A value “on a cluster” is a hybrid's on the slab, corrected to the named method on a cluster that is cut from it, and so isn't independent of that hybrid's."], "members": [{"member": "amorphous SiO₂ with 4.1 OH per nm²; site 1; (*O)SiCl₃; bond to *O (a back bond)", "note": "Its own record lists a doubt. It's to the lowest product found. The path's own is -0.10 eV in r²SCAN+rVV10.", "r²SCAN+rVV10": -0.29, "HSE06-D3(BJ)": -0.14, "rev-vdW-DF2": -0.26, "RPBE": -0.6}, {"member": "α-cristobalite SiO₂(101) with 4.9 Cl per nm²; site 1; (*O)SiCl₃; bond to *O (a back bond)", "note": "It's to the lowest product found. The path's own is -0.07 eV in r²SCAN+rVV10.", "r²SCAN+rVV10": -0.14, "HSE06-D3(BJ)": 0.01, "rev-vdW-DF2": -0.1, "RPBE": -1.03}, {"member": "α-cristobalite SiO₂(101) with 4.9 single silanols per nm²; site 1; (*O)SiCl₃; bond to *O (a back bond)", "r²SCAN+rVV10": -0.05, "CCSD(T) on a cluster": 0.11, "HSE06-D3(BJ)": 0.12, "rev-vdW-DF2": -0.04, "RPBE": -0.69, "ωB97M-V on a cluster": 0.08}, {"member": "β-Si₃N₄(0001) with 6.0 Cl and 6.0 NH per nm²; site 1; (*N)SiCl₃; bond to *N (a back bond)", "note": "Its own record lists a doubt. Its layer is crowded, and the value includes that strain or its relief.", "r²SCAN+rVV10": -1.61, "CCSD(T) on a cluster": -1.41, "HSE06-D3(BJ)": -1.34, "rev-vdW-DF2": -1.43, "RPBE": -2.44, "ωB97M-V on a cluster": -1.42}], "agreement": {"margin": 0.03, "all methods but RPBE and CCSD(T) on a cluster and ωB97M-V on a cluster": {"on_each_member's_sign": {"agree": 2, "disagree": 1, "too_close_to_tell": 1}, "on_each_pair's_order": {"agree": 6, "disagree": 0}}, "all methods": {"on_each_member's_sign": {"agree": 2, "disagree": 1, "too_close_to_tell": 1}, "on_each_pair's_order": {"agree": 4, "disagree": 2}}, "HSE06-D3(BJ) against r²SCAN+rVV10": {"on_each_member's_sign": {"agree": 2, "disagree": 1, "too_close_to_tell": 1}, "on_each_pair's_order": {"agree": 6, "disagree": 0}, "mean_difference": 0.185, "mean_absolute_difference_as_percent_of_the_mean_size": 35.4, "mean_absolute_difference_in_changes_between_members_as_percent_of_their_mean_size": 7.9}, "rev-vdW-DF2 against r²SCAN+rVV10": {"on_each_member's_sign": {"agree": 4, "disagree": 0}, "on_each_pair's_order": {"agree": 6, "disagree": 0}, "mean_difference": 0.065, "mean_absolute_difference_as_percent_of_the_mean_size": 12.4, "mean_absolute_difference_in_changes_between_members_as_percent_of_their_mean_size": 10.8}, "RPBE against r²SCAN+rVV10": {"on_each_member's_sign": {"agree": 4, "disagree": 0}, "on_each_pair's_order": {"agree": 4, "disagree": 2}, "mean_difference": -0.667, "mean_absolute_difference_as_percent_of_the_mean_size": 127.8, "mean_absolute_difference_in_changes_between_members_as_percent_of_their_mean_size": 40.0}, "CCSD(T) on a cluster against r²SCAN+rVV10": {"on_each_member's_sign": {"agree": 1, "disagree": 1}, "on_each_pair's_order": {"agree": 1, "disagree": 0}, "mean_difference": 0.18, "mean_absolute_difference_as_percent_of_the_mean_size": 21.7, "mean_absolute_difference_in_changes_between_members_as_percent_of_their_mean_size": 2.6}, "ωB97M-V on a cluster against r²SCAN+rVV10": {"on_each_member's_sign": {"agree": 1, "disagree": 1}, "on_each_pair's_order": {"agree": 1, "disagree": 0}, "mean_difference": 0.16, "mean_absolute_difference_as_percent_of_the_mean_size": 19.3, "mean_absolute_difference_in_changes_between_members_as_percent_of_their_mean_size": 3.8}}}]}